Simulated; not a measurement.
{"material": "amorphous Si₀.₈Ta₀.₂O₂.₁ on InAs", "family": "amorphous insulators on silicon, germanium and other cubic channels", "design": {"channel": "InAs", "host": "Si", "guest": "Ta", "share": 0.2, "nitrogen": 0}, "what": "one cell of amorphous Si₀.₈Ta₀.₂O₂.₁", "formula": "Ta8O84Si32", "method": "Quenched from the melt with the learned potential PET-MAD, which also gave the vibrations, and relaxed with its cell in r²SCAN (our DFT code). The gap with vibrations is from one snapshot, so its difference from the gap at rest is noisy. A gap is at Γ. It passes over one filled level for every 20 anions, and up to as many empty ones that are spread over fewer than ten atoms. The optical permittivity is from r²SCAN in VASP.", "check_against_measurements": {"summary": "This method failed its check, against internal photoemission from one group on 12 channels and photoemission from seven groups on silicon. Between channels, a change in the insulator's conduction edge over the channel's valence edge was 0.68 eV off (root mean square), where 0.5 was allowed and predicting no change gives 0.70. A change of insulator was 0.69 eV off for electrons, against 0.64, and 0.87 for holes, against 0.92. Without silica, both were about twice as far off as predicting no change. Against internal photoemission, the conduction edges of insulators other than silica lay 0.5 eV too low on silicon, on average, and 0.5 eV too high on germanium. Barriers for holes were 0.7 eV too high on average, and Al₂O₃'s and HfO₂'s on silicon 0.9 to 2.3 eV too high. Nine of the alloy channels weren't compared, SiGe among them. The channel's gap, which the barrier for electrons subtracts, is unchecked, as are the density, the permittivity and the bonds.", "properties": {}}, "caveats": ["By our own rule, a cell is partly crystallised if its cations' strongest Bragg peak is over half a perfect crystal's. Glassy ones have 0.15 to 0.4 of it, and some lie between.", "The hybrid's gaps of these glasses can miss those of real films by about 2 eV either way. Silica's is 9.9 eV against a measured 8.9 (Afanas'ev and Stesmans, 2000)."], "quench_ps": 13.8, "partly_crystallised": false, "density_g_cm3": 3.34, "optical_permittivity_zz": 2.48, "gap_ev": {"r2scan": 4.786, "hse06": 6.018, "dielectric_dependent_pbe0": 8.326, "dielectric_dependent_pbe0_with_vibrations": 8.09}, "cations": {"Si": {"anions_around": 4.0, "median_bond_angstrom": 1.622}, "Ta": {"anions_around": 5.25, "median_bond_angstrom": 1.923}}, "largest_force_left_ev_angstrom": 0.035, "structure_from_learned_potential": {"lattice_angstrom": [[12.23, 0.0, 0.0], [0.0, 12.23, 0.0], [0.0, 0.0, 12.23]], "sites_fractional": [["O", 0.8765, 0.7219, 0.8993], ["O", 0.3311, 0.3975, 0.1872], ["O", 0.7987, 0.8549, 0.7577], ["O", 0.0787, 0.5121, 0.4186], ["Si", 0.3416, 0.4707, 0.0766], ["O", 0.0868, 0.8992, 0.4343], ["O", 0.9994, 0.0091, 0.0615], ["Si", 0.7451, 0.8151, 0.6458], ["Si", 0.8679, 0.9935, 0.0628], ["O", 0.8232, 0.7403, 0.5648], ["O", 0.9075, 0.9808, 0.3635], ["O", 0.9295, 0.2316, 0.6421], ["Ta", 0.2192, 0.5251, 0.4787], ["Si", 0.0028, 0.0014, 0.4564], ["O", 0.1186, 0.2934, 0.2261], ["Si", 0.6575, 0.0343, 0.6236], ["O", 0.2111, 0.7756, 0.3004], ["O", 0.3985, 0.3984, 0.9772], ["O", 0.4696, 0.8594, 0.6187], ["Si", 0.2273, 0.9328, 0.8898], ["O", 0.1295, 0.1187, 0.6642], ["O", 0.9278, 0.2559, 0.1225], ["O", 0.4219, 0.1298, 0.6938], ["Si", 0.0101, 0.3439, 0.1733], ["O", 0.0808, 0.109, 0.4508], ["O", 0.801, 0.1084, 0.0539], ["Si", 0.673, 0.3695, 0.2473], ["O", 0.15, 0.6271, 0.5898], ["O", 0.7129, 0.4864, 0.2008], ["O", 0.3405, 0.2225, 0.2921], ["O", 0.719, 0.3272, 0.5885], ["Si", 0.7676, 0.4358, 0.9109], ["Si", 0.1503, 0.1738, 0.5447], ["O", 0.3968, 0.811, 0.4162], ["O", 0.91, 0.3556, 0.4768], ["O", 0.0334, 0.4323, 0.0773], ["Si", 0.9862, 0.333, 0.5824], ["Si", 0.7026, 0.5708, 0.1002], ["O", 0.3718, 0.9991, 0.4943], ["O", 0.0896, 0.2126, 0.8576], ["Si", 0.9047, 0.6218, 0.9788], ["O", 0.5299, 0.9445, 0.9198], ["Ta", 0.1356, 0.5018, 0.7148], ["O", 0.5958, 0.0187, 0.7396], ["O", 0.7773, 0.5063, 0.5492], ["O", 0.0309, 0.6318, 0.0154], ["Ta", 0.4244, 0.1354, 0.5427], ["O", 0.1314, 0.6293, 0.7928], ["Ta", 0.2551, 0.2396, 0.1624], ["O", 0.7615, 0.1084, 0.6542], ["Si", 0.7921, 0.822, 0.8859], ["O", 0.0406, 0.8252, 0.6822], ["Si", 0.0743, 0.1033, 0.7847], ["Si", 0.0969, 0.547, 0.093], ["O", 0.9868, 0.7993, 0.2766], ["O", 0.2778, 0.4038, 0.4065], ["O", 0.5428, 0.362, 0.2578], ["O", 0.4141, 0.7222, 0.228], ["O", 0.4851, 0.7564, 0.8069], ["Si", 0.1257, 0.9947, 0.1017], ["Si", 0.8912, 0.1055, 0.6576], ["O", 0.1648, 0.408, 0.8324], ["O", 0.1991, 0.9191, 0.0199], ["O", 0.8892, 0.5907, 0.3671], ["O", 0.6786, 0.5025, 0.9865], ["Si", 0.701, 0.4432, 0.6532], ["O", 0.8334, 0.9233, 0.1724], ["O", 0.4687, 0.2633, 0.4617], ["O", 0.0015, 0.4407, 0.66], ["O", 0.8799, 0.5068, 0.9151], ["O", 0.106, 0.2991, 0.5434], ["O", 0.2252, 0.5383, 0.0618], ["O", 0.8291, 0.9239, 0.9584], ["Si", 0.1861, 0.2935, 0.8971], ["Si", 0.5317, 0.5623, 0.5268], ["Si", 0.8062, 0.2391, 0.0742], ["O", 0.7183, 0.2739, 0.1678], ["O", 0.4746, 0.4845, 0.4403], ["O", 0.7039, 0.9184, 0.5762], ["O", 0.612, 0.6594, 0.1379], ["O", 0.8219, 0.628, 0.0844], ["O", 0.3806, 0.2062, 0.0699], ["O", 0.7863, 0.7913, 0.3453], ["Si", 0.5117, 0.7485, 0.6773], ["Si", 0.9968, 0.5269, 0.3158], ["O", 0.3359, 0.0067, 0.8655], ["Si", 0.1055, 0.8523, 0.3105], ["Ta", 0.414, 0.351, 0.3491], ["O", 0.5773, 0.0888, 0.5363], ["O", 0.9474, 0.4145, 0.2681], ["O", 0.2772, 0.185, 0.5239], ["O", 0.3042, 0.6231, 0.3988], ["O", 0.9448, 0.0756, 0.7741], ["O", 0.0717, 0.5829, 0.2207], ["O", 0.4739, 0.7672, 0.022], ["O", 0.197, 0.3123, 0.0261], ["O", 0.6296, 0.6323, 0.4567], ["O", 0.2531, 0.4596, 0.6215], ["O", 0.7237, 0.3658, 0.3708], ["O", 0.3054, 0.2453, 0.862], ["Si", 0.3702, 0.8726, 0.5303], ["Si", 0.8769, 0.8752, 0.2873], ["Si", 0.3329, 0.7343, 0.3316], ["O", 0.236, 0.8211, 0.8229], ["Ta", 0.7781, 0.6687, 0.4391], ["O", 0.5034, 0.1974, 0.9009], ["O", 0.1249, 0.001, 0.8451], ["O", 0.7845, 0.3141, 0.9638], ["O", 0.4604, 0.6515, 0.5992], ["O", 0.1868, 0.1095, 0.1172], ["O", 0.9343, 0.0173, 0.568], ["O", 0.2605, 0.8303, 0.5871], ["Si", 0.3996, 0.2664, 0.9551], ["Si", 0.4811, 0.6805, 0.1211], ["O", 0.6434, 0.7343, 0.6702], ["O", 0.7315, 0.4348, 0.7809], ["Si", 0.7828, 0.3825, 0.4843], ["Ta", 0.1643, 0.7595, 0.6938], ["Si", 0.5397, 0.813, 0.9166], ["Ta", 0.4755, 0.0624, 0.8297], ["O", 0.5837, 0.4951, 0.6313], ["O", 0.4319, 0.5647, 0.089], ["O", 0.6695, 0.7815, 0.9189], ["O", 0.1247, 0.9489, 0.2248]]}, "structure_after_r2scan": {"lattice_angstrom": [[12.237, -0.092, 0.143], [-0.092, 12.519, -0.131], [0.143, -0.131, 11.98]], "sites_fractional": [["O", 0.8772, 0.7269, 0.9087], ["O", 0.3333, 0.3989, 0.1846], ["O", 0.8049, 0.8526, 0.7568], ["O", 0.0789, 0.5034, 0.4199], ["Si", 0.3449, 0.469, 0.0722], ["O", 0.0798, 0.8947, 0.4376], ["O", 0.998, 0.0132, 0.0719], ["Si", 0.7485, 0.8188, 0.6429], ["Si", 0.8666, 0.9993, 0.065], ["O", 0.8257, 0.7427, 0.5598], ["O", 0.9054, 0.9777, 0.3666], ["O", 0.9269, 0.2316, 0.6453], ["Ta", 0.2196, 0.5213, 0.4767], ["Si", 0.0012, 0.9984, 0.4588], ["O", 0.1182, 0.3066, 0.2297], ["Si", 0.6576, 0.0315, 0.6194], ["O", 0.2052, 0.7731, 0.2996], ["O", 0.4002, 0.3944, 0.9704], ["O", 0.4683, 0.856, 0.6141], ["Si", 0.2199, 0.9372, 0.8882], ["O", 0.1252, 0.1191, 0.6644], ["O", 0.9346, 0.2591, 0.1182], ["O", 0.4226, 0.122, 0.692], ["Si", 0.0122, 0.3502, 0.1703], ["O", 0.0826, 0.102, 0.4481], ["O", 0.8052, 0.1137, 0.0527], ["Si", 0.6759, 0.3724, 0.2479], ["O", 0.1514, 0.6236, 0.5909], ["O", 0.7104, 0.4926, 0.2126], ["O", 0.3407, 0.2258, 0.2922], ["O", 0.7158, 0.3288, 0.5903], ["Si", 0.7757, 0.4375, 0.9123], ["Si", 0.1503, 0.17, 0.5427], ["O", 0.3908, 0.8063, 0.4135], ["O", 0.9115, 0.3491, 0.4761], ["O", 0.0358, 0.4358, 0.0723], ["Si", 0.9869, 0.3283, 0.5824], ["Si", 0.7045, 0.5704, 0.1071], ["O", 0.3681, 0.9929, 0.4948], ["O", 0.0868, 0.2128, 0.8618], ["Si", 0.9076, 0.6265, 0.9828], ["O", 0.5237, 0.9445, 0.9243], ["Ta", 0.1332, 0.5008, 0.7188], ["O", 0.5933, 0.0115, 0.7372], ["O", 0.782, 0.5027, 0.5506], ["O", 0.0342, 0.6335, 0.0185], ["Ta", 0.4248, 0.1277, 0.5394], ["O", 0.1257, 0.6288, 0.797], ["Ta", 0.2528, 0.2463, 0.1647], ["O", 0.7573, 0.11, 0.6539], ["Si", 0.7956, 0.8245, 0.8881], ["O", 0.0334, 0.817, 0.6816], ["Si", 0.0692, 0.1049, 0.7876], ["Si", 0.1013, 0.5478, 0.0896], ["O", 0.9847, 0.8056, 0.2656], ["O", 0.2806, 0.4003, 0.4094], ["O", 0.5455, 0.3588, 0.2576], ["O", 0.4077, 0.715, 0.223], ["O", 0.4843, 0.7612, 0.8065], ["Si", 0.124, 0.0021, 0.1097], ["Si", 0.887, 0.1087, 0.662], ["O", 0.1617, 0.4067, 0.8338], ["O", 0.1958, 0.9298, 0.0218], ["O", 0.8986, 0.5972, 0.3681], ["O", 0.685, 0.4972, 0.994], ["Si", 0.7021, 0.4446, 0.6549], ["O", 0.8264, 0.9295, 0.1739], ["O", 0.4719, 0.2588, 0.4642], ["O", 0.0027, 0.4358, 0.6605], ["O", 0.884, 0.5146, 0.9136], ["O", 0.1061, 0.2918, 0.5408], ["O", 0.2298, 0.5356, 0.0564], ["O", 0.8322, 0.9287, 0.9578], ["Si", 0.1842, 0.2945, 0.8952], ["Si", 0.5357, 0.56, 0.5303], ["Si", 0.8139, 0.243, 0.069], ["O", 0.724, 0.2833, 0.1617], ["O", 0.475, 0.4808, 0.4463], ["O", 0.7109, 0.9197, 0.5733], ["O", 0.6122, 0.6575, 0.1394], ["O", 0.824, 0.6279, 0.0922], ["O", 0.3738, 0.2071, 0.064], ["O", 0.7846, 0.7897, 0.34], ["Si", 0.512, 0.7511, 0.6741], ["Si", 0.0007, 0.5266, 0.3166], ["O", 0.3316, 0.0056, 0.8604], ["Si", 0.1031, 0.8521, 0.3093], ["Ta", 0.4188, 0.347, 0.3552], ["O", 0.5771, 0.0796, 0.5304], ["O", 0.944, 0.4204, 0.2648], ["O", 0.2785, 0.1785, 0.5227], ["O", 0.2996, 0.619, 0.3915], ["O", 0.9383, 0.0818, 0.7808], ["O", 0.0794, 0.5815, 0.2221], ["O", 0.4771, 0.7645, 0.0232], ["O", 0.1958, 0.3129, 0.0264], ["O", 0.6343, 0.6255, 0.4563], ["O", 0.2509, 0.4602, 0.623], ["O", 0.7266, 0.3625, 0.3709], ["O", 0.3023, 0.2468, 0.8539], ["Si", 0.3666, 0.8692, 0.53], ["Si", 0.874, 0.877, 0.2843], ["Si", 0.3256, 0.7303, 0.3284], ["O", 0.2249, 0.8235, 0.8253], ["Ta", 0.7806, 0.6701, 0.4331], ["O", 0.5009, 0.1953, 0.8949], ["O", 0.1196, 0.0043, 0.8442], ["O", 0.7976, 0.3174, 0.958], ["O", 0.4634, 0.6502, 0.6001], ["O", 0.18, 0.117, 0.1282], ["O", 0.9336, 0.019, 0.5738], ["O", 0.2572, 0.8262, 0.5905], ["Si", 0.3967, 0.2652, 0.9477], ["Si", 0.4825, 0.6757, 0.1176], ["O", 0.6437, 0.7422, 0.6659], ["O", 0.7347, 0.4378, 0.7832], ["Si", 0.7858, 0.3803, 0.4854], ["Ta", 0.1566, 0.7553, 0.6961], ["Si", 0.5402, 0.8164, 0.9176], ["Ta", 0.4743, 0.0578, 0.8307], ["O", 0.5867, 0.4985, 0.6369], ["O", 0.4373, 0.5612, 0.0792], ["O", 0.6701, 0.7892, 0.9186], ["O", 0.1306, 0.9515, 0.2314]]}, "run_times": ["r²SCAN and HSE06 on the channel's crystal in our DFT code (8 atoms): 52 s on 16 vCPUs (AMD EPYC).", "melt, quench and vibrations of the glass with PET-MAD, 6 runs (124 atoms): 1,035 to 2,204 s each on 4 vCPUs (AMD EPYC, Intel Xeon).", "r²SCAN relaxation of the glass in our DFT code, 6 runs (124 atoms): 179 to 843 s each on 16 vCPUs (AMD EPYC).", "levels of the glass in our DFT code, once with HSE06 and twice with dielectric-dependent PBE0, 6 runs (124 atoms): 319 to 1,192 s each on 16 vCPUs (AMD EPYC, Intel Xeon).", "melt and quench of the insulator on the channel with PET-MAD, 10 runs (255 atoms): 1,071 to 1,576 s each on 16 vCPUs (AMD EPYC).", "r²SCAN relaxation of the stack in our DFT code, 10 runs (255 atoms): 406 to 662 s each on 16 vCPUs (AMD EPYC, Intel Xeon)."]}